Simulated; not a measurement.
{"formula": "Y2Co", "space_group": "Pnma", "property": "Bader charges", "method": {"name": "r²SCAN, with Bader's analysis of the density", "program": "our DFT code", "known_error": "In our tests on over 100 crystals, our DFT code's and VASP's mean charges of an element differed by 0.01 e in the median, and by about 0.3 e at most, in perchlorates, where our DFT code's match a calculation with all the electrons."}, "notes": ["Sites are numbered by element in the order of the structure's list, and are given only where an element's atoms differ by 0.05 e or more.", "A Bader charge is not an oxidation state: in a salt it's usually smaller, and in an alloy it also counts how the atoms share the space.", "Our own script averages the atoms' charges, and gives any maximum of the density on a bond between two like atoms of a non-metal or metalloid to those atoms.", "Electrons between the atoms, as in an electride, count as an atom's unless the density has a maximum there.", "The remaining notes are on the crystal's structure and ground state.", "r²SCAN puts the magnetic metals Cr, Fe and Co too low in energy beside many of their compounds, so one that has been made can seem unstable, most of all where that element is among its competing phases.", "r²SCAN can give a metal moments that are too large, or that the real one lacks, and can choose the wrong order."], "structure": {"cell": {"a": 6.903, "b": 4.791, "c": 8.491}, "sites": [["Y", "4c", 0.0135, 0.25, 0.1643], ["Y", "4c", 0.1404, 0.25, 0.5873], ["Co", "4c", 0.239, 0.25, 0.9158]], "relaxed_in": "r²SCAN", "starting_structure": "a calculated one from the Alexandria database"}, "values": {"mean_charges_e": {"Y": 1.19, "Co": -2.39}, "charges_of_unlike_sites_e": {"Y1": 1.22, "Y2": 1.16}, "mean_basin_volumes_Å3": {"Y": 19.1, "Co": 31.9}}, "ground_state": {"method": "r²SCAN", "program": "our DFT code", "energy_above_hull_meV_per_atom": 118, "magnetic_order": "antiferromagnetic"}, "notes_on_the_results": {"notes": ["The remaining notes are on the crystal's structure and ground state.", "Another structure of this formula, one from Alexandria in space group C2/m, lies 93 meV per atom below the crystal."]}, "run_times": {"this_property": ["Our DFT code, r²SCAN single point with Bader charges (12 atoms, 320 k-points, spin-polarised): 3.0 min on 16 vCPUs (Intel Xeon)."]}}